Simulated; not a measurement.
{"material": "VB on AlAs(001)", "family": "metallic compounds on III–V and II–VI semiconductors", "design": {"semiconductor": "AlAs", "face": "(001)", "contact": "VB"}, "name": "VB on AlAs(001)", "semiconductor": "AlAs", "semiconductor_face": "(001)", "contact": "VB", "contact_structure": "relaxed from COD 2107291", "contact_space_group": "Cmcm", "spin": "none, so any magnetic order is left out", "terminating_element": null, "segregated_element": null, "method": "Periodic cells of alternating semiconductor and contact, each with two interfaces and its own orientation of the contact, which takes the strain. The learned potential PET-MAD chose each cell's endings and arrangement. Our DFT code then relaxed all but the semiconductor's middle in r²SCAN (PAW, 480 eV). A barrier joins r²SCAN's Fermi level to the bulk's HSE06 band edges through the electrostatic potential in that middle, with spin–orbit coupling in the valence edge. It and the interface energy are means of the cell's two interfaces. The interface energy is against the bulk semiconductor and the strained contact, whose strain energy is the learned potential's, at the chemical potentials given, which are in the middle of any range that is left free, and against the pure element for any added atoms. That with no reservoir has each cell at the potentials that favour it least, of those that the two crystals allow. A relaxation has settled once its forces are under 0.12 eV/Å and the next step promises under 0.03 eV, or once they are under 0.35 eV/Å and two steps have gained under 0.03 eV.", "check_against_measurements": {"summary": "This method failed its comparison with measurements on such contacts. Against 47 published barriers of cleanly laid contacts on III–V crystals, nearly all pure metals and two on an antimony-covered face, it was 0.30 eV off (root mean square), and 0.19 eV too low on average. The difference between two contacts on one crystal was 0.22 eV off, which is worse than the 0.17 eV of predicting none, though the difference between two semiconductors under one metal did beat that. These compounds, the ordered alloys and interface energies are unchecked. So these values are this method's, and aren't known to be a real contact's.", "properties": {}}, "notes": ["arsenic's chemical potential is against its layers as r²SCAN relaxed them, which lie much further apart than in grey arsenic", "every interface is clean and at 0 K; the search lets the outer 3 to 4 Å of each crystal mix, which for a reactive metal can take up most or all of the contact, as that may be only 11 Å thick", "the search is short and can miss the lowest arrangement, and the barriers have no image lowering or band bending", "the k-mesh is shifted to leave out the zone's centre, so states at a band's very edge aren't sampled; a negative barrier means that the Fermi level lies in the band, and its size is rough", "VASP supplied the band edges' small steps from the k-mesh to the true extrema, and the spin–orbit shift"], "caution": "Some of these results are doubtful; see the notes after them.", "electron_barrier_eV": 0.86, "hole_barrier_eV": 1.13, "hse06_band_gap_eV": 1.99, "interface_energy_J_per_m2": 2.68, "interface_energy_with_no_reservoir_J_per_m2": 2.98, "values_are": "means over the cells", "cells_without_a_result": 0, "barrier_standard_error_eV": 0.11, "barrier_standard_error_is": "from these cells' scatter", "chemical_potentials_against_the_elements_eV": {"Al": -0.63, "As": -0.63, "V": -0.92, "B": -0.92}, "cells": [{"contact_face": "(010)", "contact_strains_percent": [1.1, -1.3], "area_angstrom2": 80.6, "formula": "Al40As46B72V72", "electron_barrier_eV": 0.98, "hole_barrier_eV": 1.01, "interface_energy_J_per_m2": 2.55, "rough_electron_barriers_at_the_semiconductors_upper_and_lower_faces_from_the_field_in_its_middle_eV": [1.12, 0.84], "k_mesh": [4, 4, 1], "largest_force_eV_per_angstrom": 0.116, "relaxation_settled": true, "thickest_mixed_layer_angstrom": 0.0, "contact_atoms": 144, "contact_atoms_over_3.6_angstrom_from_the_semiconductors": 95, "structure_from_the_learned_potential": {"lattice_angstrom": [[4.014, 8.028, 0.0], [-8.028, 4.014, 0.0], [2.568, 3.224, 40.364]], "species": ["V", "V", "V", "V", "V", "V", "V", "V", "V", "B", "B", "B", "B", "B", "B", "B", "B", "B", "B", "B", "B", "B", "B", "B", "B", "B", "B", "V", "V", "V", "V", "V", "V", "V", "V", "V", "As", "As", "As", "As", "As", "Al", "Al", "Al", "Al", "Al", "As", "As", "As", "As", "As", "Al", "Al", "Al", "Al", "Al", "As", "As", "As", "As", "As", "Al", "Al", "Al", "Al", "Al", "As", "As", "As", "As", "As", "Al", "Al", "Al", "Al", "Al", "As", "As", "As", "As", "As", "Al", "Al", "Al", "Al", "Al", "As", "As", "As", "As", "As", "Al", "Al", "Al", "Al", "Al", "As", "As", "As", "As", "As", "Al", "Al", "Al", "Al", "Al", "As", "As", "As", "As", "As", "Al", "Al", "Al", "Al", "Al", "As", "As", "As", "As", "As", "As", "V", "V", "V", "V", "V", "V", "V", "V", "V", "B", "B", "B", "B", "B", "B", "B", "B", "B", "B", "B", "B", "B", "B", "B", "B", "B", "B", "V", "V", "V", "V", "V", "V", "V", "V", "V", "V", "V", "V", "V", "V", "V", "V", "V", "V", "B", "B", "B", "B", "B", "B", "B", "B", "B", "B", "B", "B", "B", "B", "B", "B", "B", "B", "V", "V", "V", "V", "V", "V", "V", "V", "V", "V", "V", "V", "V", "V", "V", "V", "V", "V", "B", "B", "B", "B", "B", "B", "B", "B", "B", "B", "B", "B", "B", "B", "B", "B", "B", "B", "V", "V", "V", "V", "V", "V", "V", "V", "V"], "cartesian_positions_angstrom": [[-2.07, 1.456, -15.228], [-4.749, 2.795, -15.226], [-7.425, 4.139, -15.212], [-2.069, 8.142, -15.204], [-4.761, 9.484, -15.193], [-3.399, 5.472, -15.191], [-6.086, 6.82, -15.187], [0.598, 6.808, -15.188], [-0.731, 4.146, -15.182], [-2.739, 10.158, -14.543], [-2.725, 3.462, -14.53], [-5.416, 4.8, -14.521], [-0.067, 8.807, -14.522], [2.593, 7.479, -14.521], [-0.069, 2.135, -14.506], [-4.075, 7.471, -14.486], [-1.396, 6.143, -14.472], [1.262, 4.82, -14.457], [-3.405, 2.112, -13.649], [-0.742, 0.797, -13.611], [-3.404, 8.819, -13.603], [-4.74, 6.131, -13.577], [0.587, 3.474, -13.569], [-6.088, 3.461, -13.551], [1.938, 6.15, -13.521], [-0.733, 7.499, -13.519], [-2.066, 4.791, -13.514], [-4.086, 10.827, -12.909], [-4.074, 4.077, -12.905], [-1.413, 9.5, -12.876], [-6.744, 5.488, -12.837], [1.273, 8.171, -12.84], [-1.443, 2.745, -12.824], [-5.408, 8.121, -12.805], [-2.726, 6.821, -12.796], [-0.073, 5.554, -12.697], [-3.446, 8.949, -11.408], [-0.602, 0.633, -11.388], [0.455, 3.495, -11.39], [-4.442, 5.849, -11.315], [-3.715, 2.167, -11.258], [1.291, 6.076, -10.291], [-1.64, 6.054, -10.286], [-1.788, 9.937, -9.855], [-6.221, 6.136, -9.729], [-1.912, 1.946, -9.659], [-1.943, 4.14, -8.592], [2.005, 4.238, -8.547], [-1.908, 7.896, -8.534], [-6.092, 3.982, -8.542], [1.92, 7.857, -8.489], [-3.983, 8.047, -7.164], [-3.998, 4.051, -7.158], [0.019, 4.052, -7.086], [3.957, 7.951, -7.086], [-0.008, 8.008, -7.01], [0.004, 10.074, -5.701], [-4.023, 6.042, -5.724], [-4.002, 9.994, -5.668], [-0.008, 1.991, -5.723], [-0.002, 6.007, -5.626], [2.007, 6.021, -4.257], [-2.007, 2.007, -4.257], [-2.007, 6.021, -4.257], [-2.007, 10.034, -4.257], [-6.021, 6.021, -4.257], [2.007, 8.028, -2.838], [-2.007, 4.014, -2.838], [-2.007, 8.028, -2.838], [-6.021, 4.014, -2.838], [2.007, 4.014, -2.838], [-4.014, 8.028, -1.419], [4.014, 8.028, -1.419], [0.0, 4.014, -1.419], [0.0, 8.028, -1.419], [-4.014, 4.014, -1.419], [-4.014, 10.034, 0.0], [0.0, 2.007, 0.0], [0.0, 6.021, 0.0], [-4.014, 2.007, 0.0], [-4.014, 6.021, 0.0], [-2.007, 6.021, 1.419], [-2.007, 10.034, 1.419], [-6.021, 6.021, 1.419], [2.007, 6.021, 1.419], [-2.007, 2.007, 1.419], [-2.007, 8.028, 2.838], [-6.021, 4.014, 2.838], [2.007, 4.014, 2.838], [2.007, 8.028, 2.838], [-2.007, 4.014, 2.838], [0.0, 4.014, 4.257], [0.0, 8.028, 4.257], [-4.014, 4.014, 4.257], [-4.014, 8.028, 4.257], [0.0, 0.0, 4.257], [0.045, 6.03, 5.632], [-4.022, 2.01, 5.72], [-4.06, 6.021, 5.709], [-3.969, 10.036, 5.702], [-0.019, 1.992, 5.656], [-1.965, 6.068, 7.002], [2.03, 6.046, 7.077], [-1.987, 1.992, 7.11], [-6.111, 5.938, 7.144], [-1.993, 10.058, 7.195], [-1.981, 4.081, 8.385], [1.954, 4.017, 8.435], [-1.902, 7.993, 8.548], [2.09, 8.01, 8.57], [-6.186, 3.971, 8.721], [-4.025, 4.767, 9.575], [-4.039, 7.376, 9.612], [-0.002, 4.174, 9.873], [0.111, 8.035, 9.983], [3.84, 7.937, 10.375], [-0.727, 2.209, 11.08], [0.889, 6.074, 11.45], [-0.267, 9.93, 11.614], [-3.934, 8.833, 11.617], [-5.597, 6.016, 11.704], [-2.676, 4.81, 11.714], [3.132, 6.669, 13.026], [-2.171, 2.662, 13.062], [0.461, 1.321, 13.084], [1.866, 4.066, 13.098], [-4.826, 4.008, 13.098], [0.464, 7.984, 13.122], [-3.522, 6.703, 13.162], [-2.156, 9.358, 13.193], [-0.813, 5.374, 13.194], [2.482, 8.675, 13.802], [-2.854, 11.366, 13.801], [-0.157, 3.354, 13.84], [-1.505, 7.358, 13.846], [-5.538, 6.029, 13.872], [-4.192, 8.705, 13.892], [-0.151, 10.014, 13.889], [-2.839, 4.678, 13.894], [1.179, 6.019, 13.92], [-0.845, 2.002, 14.758], [-6.202, 4.674, 14.772], [-3.531, 10.051, 14.784], [1.843, 7.356, 14.791], [-3.508, 3.336, 14.788], [-4.865, 7.367, 14.8], [0.515, 4.673, 14.813], [-0.829, 8.684, 14.824], [-2.175, 6.026, 14.826], [3.836, 8.024, 15.475], [-1.512, 10.706, 15.486], [-4.193, 5.348, 15.488], [1.175, 9.358, 15.489], [1.16, 2.67, 15.488], [-1.502, 4.004, 15.493], [-2.851, 8.034, 15.503], [2.508, 5.356, 15.512], [-0.167, 6.686, 15.514], [-0.839, 8.698, 17.147], [1.838, 7.359, 17.145], [-3.516, 10.037, 17.14], [-2.179, 6.018, 17.147], [0.499, 4.68, 17.147], [-4.857, 7.358, 17.143], [-3.516, 3.343, 17.14], [-0.839, 2.002, 17.131], [-6.196, 4.682, 17.132], [-0.171, 6.688, 17.828], [2.505, 5.351, 17.827], [-2.849, 8.028, 17.824], [-1.509, 4.011, 17.82], [1.165, 2.673, 17.82], [-4.188, 5.35, 17.818], [1.167, 9.364, 17.82], [3.842, 8.027, 17.817], [-1.511, 10.703, 17.818], [0.499, 8.027, 18.827], [3.174, 6.69, 18.826], [-2.179, 9.366, 18.826], [-0.841, 5.35, 18.827], [1.835, 4.012, 18.827], [-3.518, 6.689, 18.824], [-2.177, 2.674, 18.822], [0.497, 1.336, 18.821], [-4.856, 4.013, 18.82], [1.167, 6.021, 19.507], [-4.185, 8.697, 19.506], [-1.51, 7.359, 19.505], [-0.172, 3.342, 19.504], [-5.525, 6.019, 19.504], [-2.849, 4.681, 19.503], [2.505, 8.696, 19.505], [-2.848, 11.373, 19.505], [-0.172, 10.035, 19.505], [0.498, 8.029, 21.153], [3.174, 6.692, 21.154], [-2.179, 9.367, 21.154], [-0.841, 5.352, 21.15], [1.835, 4.014, 21.151], [-3.518, 6.69, 21.151], [-2.18, 2.674, 21.151], [0.496, 1.337, 21.152], [-4.856, 4.013, 21.151], [1.167, 6.022, 21.83], [-4.186, 8.698, 21.833], [-1.51, 7.36, 21.83], [-0.173, 3.343, 21.828], [-5.526, 6.02, 21.829], [-2.849, 4.682, 21.828], [2.503, 8.696, 21.836], [-2.85, 11.373, 21.837], [-0.172, 10.034, 21.835], [1.836, 7.36, 22.84], [-3.517, 10.036, 22.84], [-0.84, 8.697, 22.838], [0.497, 4.683, 22.826], [-4.856, 7.359, 22.831], [-2.178, 6.02, 22.828], [-0.842, 2.005, 22.837], [-6.195, 4.682, 22.837], [-3.518, 3.343, 22.834], [2.503, 5.357, 23.515], [-2.847, 8.03, 23.512], [-0.169, 6.692, 23.509], [1.163, 2.674, 23.512], [-4.189, 5.35, 23.508], [-1.511, 4.009, 23.506], [3.838, 8.029, 23.527], [-1.511, 10.703, 23.519], [1.167, 9.366, 23.525]]}, "structure_relaxed_in_r2scan": {"lattice_angstrom": [[4.014, 8.028, 0.0], [-8.028, 4.014, 0.0], [2.578, 3.245, 40.353]], "species": ["V", "V", "V", "V", "V", "V", "V", "V", "V", "B", "B", "B", "B", "B", "B", "B", "B", "B", "B", "B", "B", "B", "B", "B", "B", "B", "B", "V", "V", "V", "V", "V", "V", "V", "V", "V", "As", "As", "As", "As", "As", "Al", "Al", "Al", "Al", "Al", "As", "As", "As", "As", "As", "Al", "Al", "Al", "Al", "Al", "As", "As", "As", "As", "As", "Al", "Al", "Al", "Al", "Al", "As", "As", "As", "As", "As", "Al", "Al", "Al", "Al", "Al", "As", "As", "As", "As", "As", "Al", "Al", "Al", "Al", "Al", "As", "As", "As", "As", "As", "Al", "Al", "Al", "Al", "Al", "As", "As", "As", "As", "As", "Al", "Al", "Al", "Al", "Al", "As", "As", "As", "As", "As", "Al", "Al", "Al", "Al", "Al", "As", "As", "As", "As", "As", "As", "V", "V", "V", "V", "V", "V", "V", "V", "V", "B", "B", "B", "B", "B", "B", "B", "B", "B", "B", "B", "B", "B", "B", "B", "B", "B", "B", "V", "V", "V", "V", "V", "V", "V", "V", "V", "V", "V", "V", "V", "V", "V", "V", "V", "V", "B", "B", "B", "B", "B", "B", "B", "B", "B", "B", "B", "B", "B", "B", "B", "B", "B", "B", "V", "V", "V", "V", "V", "V", "V", "V", "V", "V", "V", "V", "V", "V", "V", "V", "V", "V", "B", "B", "B", "B", "B", "B", "B", "B", "B", "B", "B", "B", "B", "B", "B", "B", "B", "B", "V", "V", "V", "V", "V", "V", "V", "V", "V"], "cartesian_positions_angstrom": [[-2.08, 1.432, -15.218], [-4.76, 2.775, -15.216], [-7.44, 4.112, -15.207], [-2.082, 8.121, -15.206], [-4.77, 9.461, -15.187], [-3.412, 5.453, -15.193], [-6.098, 6.8, -15.192], [0.588, 6.784, -15.162], [-0.739, 4.128, -15.181], [-2.749, 10.14, -14.531], [-2.731, 3.44, -14.517], [-5.437, 4.782, -14.514], [-0.083, 8.787, -14.509], [2.59, 7.456, -14.498], [-0.078, 2.115, -14.499], [-4.085, 7.456, -14.495], [-1.414, 6.123, -14.449], [1.254, 4.8, -14.448], [-3.411, 2.084, -13.627], [-0.757, 0.781, -13.597], [-3.409, 8.799, -13.592], [-4.756, 6.114, -13.579], [0.579, 3.452, -13.567], [-6.107, 3.438, -13.56], [1.94, 6.125, -13.514], [-0.754, 7.482, -13.5], [-2.081, 4.774, -13.52], [-4.098, 10.81, -12.863], [-4.09, 4.059, -12.904], [-1.423, 9.477, -12.843], [-6.756, 5.471, -12.825], [1.259, 8.144, -12.799], [-1.444, 2.735, -12.804], [-5.409, 8.097, -12.795], [-2.76, 6.806, -12.773], [-0.083, 5.534, -12.668], [-3.442, 8.901, -11.374], [-0.604, 0.65, -11.359], [0.426, 3.508, -11.352], [-4.493, 5.808, -11.307], [-3.706, 2.155, -11.257], [1.408, 6.142, -10.379], [-1.595, 6.123, -10.36], [-1.771, 9.967, -9.851], [-6.244, 6.163, -9.699], [-1.899, 2.002, -9.632], [-1.95, 4.2, -8.6], [2.022, 4.272, -8.544], [-1.894, 7.915, -8.537], [-6.083, 4.003, -8.523], [1.946, 7.881, -8.493], [-3.972, 8.054, -7.166], [-3.979, 4.06, -7.157], [0.019, 4.073, -7.107], [3.963, 7.969, -7.077], [0.009, 8.012, -7.022], [0.007, 10.078, -5.699], [-4.02, 6.05, -5.712], [-4.0, 10.002, -5.664], [-0.006, 2.012, -5.718], [-0.0, 6.015, -5.624], [2.007, 6.021, -4.257], [-2.007, 2.007, -4.257], [-2.007, 6.021, -4.257], [-2.007, 10.034, -4.257], [-6.021, 6.021, -4.257], [2.007, 8.028, -2.838], [-2.007, 4.014, -2.838], [-2.007, 8.028, -2.838], [-6.021, 4.014, -2.838], [2.007, 4.014, -2.838], [-4.014, 8.028, -1.419], [4.014, 8.028, -1.419], [0.0, 4.014, -1.419], [0.0, 8.028, -1.419], [-4.014, 4.014, -1.419], [-4.014, 10.034, 0.0], [0.0, 2.007, 0.0], [0.0, 6.021, 0.0], [-4.014, 2.007, 0.0], [-4.014, 6.021, 0.0], [-2.007, 6.021, 1.419], [-2.007, 10.034, 1.419], [-6.021, 6.021, 1.419], [2.007, 6.021, 1.419], [-2.007, 2.007, 1.419], [-2.007, 8.028, 2.838], [-6.021, 4.014, 2.838], [2.007, 4.014, 2.838], [2.007, 8.028, 2.838], [-2.007, 4.014, 2.838], [0.0, 4.014, 4.257], [0.0, 8.028, 4.257], [-4.014, 4.014, 4.257], [-4.014, 8.028, 4.257], [0.0, 0.0, 4.257], [0.044, 6.034, 5.626], [-4.019, 2.013, 5.709], [-4.062, 6.019, 5.692], [-3.971, 10.038, 5.692], [-0.02, 1.992, 5.65], [-1.967, 6.065, 6.994], [2.027, 6.061, 7.071], [-1.987, 1.987, 7.11], [-6.108, 5.936, 7.133], [-1.991, 10.067, 7.184], [-1.963, 4.08, 8.382], [1.963, 4.023, 8.397], [-1.925, 8.002, 8.53], [2.085, 8.015, 8.567], [-6.182, 3.983, 8.708], [-4.013, 4.755, 9.561], [-4.055, 7.38, 9.6], [0.036, 4.17, 9.864], [0.087, 8.007, 9.957], [3.841, 7.943, 10.401], [-0.739, 2.222, 11.058], [0.869, 6.072, 11.464], [-0.269, 9.891, 11.575], [-3.956, 8.79, 11.638], [-5.652, 6.008, 11.694], [-2.707, 4.816, 11.695], [3.15, 6.668, 13.004], [-2.197, 2.667, 13.058], [0.446, 1.31, 13.08], [1.874, 4.053, 13.112], [-4.83, 3.995, 13.076], [0.464, 8.002, 13.112], [-3.515, 6.71, 13.171], [-2.158, 9.38, 13.182], [-0.837, 5.368, 13.186], [2.465, 8.68, 13.802], [-2.851, 11.363, 13.812], [-0.161, 3.359, 13.847], [-1.51, 7.363, 13.868], [-5.53, 6.025, 13.875], [-4.199, 8.71, 13.902], [-0.153, 10.016, 13.896], [-2.854, 4.674, 13.904], [1.18, 6.02, 13.9], [-0.855, 2.006, 14.755], [-6.2, 4.672, 14.775], [-3.53, 10.052, 14.789], [1.839, 7.362, 14.783], [-3.518, 3.336, 14.807], [-4.864, 7.363, 14.815], [0.511, 4.674, 14.808], [-0.831, 8.688, 14.826], [-2.183, 6.028, 14.832], [3.832, 8.031, 15.472], [-1.514, 10.705, 15.501], [-4.198, 5.346, 15.503], [1.174, 9.363, 15.505], [1.158, 2.671, 15.491], [-1.507, 4.007, 15.499], [-2.851, 8.033, 15.511], [2.505, 5.36, 15.516], [-0.166, 6.69, 15.51], [-0.84, 8.697, 17.149], [1.836, 7.362, 17.144], [-3.519, 10.039, 17.142], [-2.181, 6.02, 17.152], [0.498, 4.682, 17.146], [-4.86, 7.36, 17.149], [-3.516, 3.345, 17.149], [-0.844, 2.003, 17.134], [-6.196, 4.682, 17.135], [-0.171, 6.689, 17.828], [2.502, 5.354, 17.829], [-2.85, 8.03, 17.828], [-1.509, 4.014, 17.825], [1.162, 2.674, 17.82], [-4.189, 5.352, 17.824], [1.165, 9.366, 17.826], [3.841, 8.029, 17.818], [-1.513, 10.703, 17.825], [0.496, 8.028, 18.83], [3.172, 6.692, 18.828], [-2.181, 9.368, 18.829], [-0.842, 5.351, 18.83], [1.833, 4.013, 18.828], [-3.52, 6.691, 18.828], [-2.177, 2.674, 18.825], [0.494, 1.338, 18.825], [-4.859, 4.014, 18.824], [1.166, 6.022, 19.511], [-4.187, 8.698, 19.506], [-1.512, 7.36, 19.506], [-0.172, 3.345, 19.507], [-5.527, 6.02, 19.504], [-2.85, 4.68, 19.506], [2.503, 8.696, 19.506], [-2.851, 11.374, 19.507], [-0.173, 10.036, 19.51], [0.497, 8.029, 21.151], [3.171, 6.691, 21.15], [-2.179, 9.37, 21.151], [-0.842, 5.352, 21.146], [1.834, 4.014, 21.147], [-3.52, 6.692, 21.149], [-2.18, 2.675, 21.149], [0.493, 1.338, 21.152], [-4.858, 4.012, 21.146], [1.166, 6.022, 21.829], [-4.187, 8.699, 21.829], [-1.512, 7.36, 21.824], [-0.174, 3.344, 21.827], [-5.527, 6.022, 21.826], [-2.85, 4.683, 21.826], [2.503, 8.698, 21.833], [-2.852, 11.375, 21.833], [-0.172, 10.034, 21.831], [1.835, 7.362, 22.838], [-3.519, 10.037, 22.835], [-0.842, 8.697, 22.832], [0.496, 4.683, 22.827], [-4.859, 7.36, 22.827], [-2.18, 6.021, 22.826], [-0.844, 2.007, 22.84], [-6.194, 4.683, 22.833], [-3.519, 3.344, 22.828], [2.502, 5.357, 23.509], [-2.85, 8.028, 23.506], [-0.171, 6.691, 23.508], [1.161, 2.676, 23.512], [-4.187, 5.352, 23.505], [-1.512, 4.009, 23.508], [3.841, 8.031, 23.522], [-1.51, 10.703, 23.51], [1.165, 9.369, 23.522]]}}, {"contact_face": "(001)", "contact_strains_percent": [0.3, -0.7], "area_angstrom2": 96.7, "formula": "Al47As44B72V73", "electron_barrier_eV": 0.75, "hole_barrier_eV": 1.24, "interface_energy_J_per_m2": 2.8, "rough_electron_barriers_at_the_semiconductors_upper_and_lower_faces_from_the_field_in_its_middle_eV": [0.84, 0.65], "depth_of_the_deepest_atom_whose_bonding_differs_from_the_bulks_angstrom": 4.2, "k_mesh": [4, 2, 1], "largest_force_eV_per_angstrom": 0.044, "relaxation_settled": true, "thickest_mixed_layer_angstrom": 0.0, "contact_atoms": 145, "contact_atoms_over_3.6_angstrom_from_the_semiconductors": 89, "structure_from_the_learned_potential": {"lattice_angstrom": [[8.028, 0.0, 0.0], [0.0, 12.041, 0.0], [0.492, -0.242, 34.337]], "species": ["B", "V", "B", "B", "B", "B", "V", "V", "B", "V", "V", "V", "V", "B", "B", "V", "V", "B", "B", "V", "V", "B", "B", "B", "B", "V", "V", "V", "V", "B", "V", "B", "B", "B", "B", "B", "B", "B", "V", "B", "B", "V", "V", "V", "V", "V", "V", "V", "Al", "Al", "Al", "Al", "V", "Al", "As", "As", "As", "As", "As", "As", "Al", "Al", "Al", "Al", "Al", "Al", "As", "As", "As", "As", "As", "As", "Al", "Al", "Al", "Al", "Al", "Al", "As", "As", "As", "As", "As", "As", "Al", "Al", "Al", "Al", "Al", "Al", "As", "As", "As", "As", "As", "As", "Al", "Al", "Al", "Al", "Al", "Al", "As", "As", "As", "As", "As", "As", "Al", "Al", "Al", "Al", "Al", "Al", "As", "As", "As", "As", "As", "As", "Al", "Al", "Al", "Al", "Al", "Al", "As", "As", "As", "As", "As", "As", "Al", "Al", "Al", "Al", "Al", "Al", "As", "As", "V", "V", "V", "V", "V", "V", "B", "B", "B", "B", "V", "V", "B", "B", "B", "B", "V", "V", "B", "B", "B", "B", "V", "V", "V", "V", "B", "B", "B", "B", "V", "V", "B", "B", "B", "B", "V", "V", "V", "V", "B", "B", "V", "V", "B", "B", "V", "V", "B", "B", "B", "B", "B", "B", "B", "B", "V", "V", "V", "V", "V", "V", "V", "V", "V", "V", "V", "V", "V", "V", "V", "V", "B", "B", "B", "B", "B", "B", "B", "B", "B", "B", "B", "B", "B", "B", "B", "B", "V", "V", "V", "V", "V", "V", "V", "V"], "cartesian_positions_angstrom": [[4.135, 8.023, -14.077], [1.806, 8.024, -14.075], [0.124, 6.51, -14.067], [0.124, 9.536, -14.068], [4.135, 5.004, -14.061], [4.135, 11.04, -14.064], [5.822, 9.529, -14.067], [5.822, 6.519, -14.065], [4.132, 2.001, -14.051], [1.801, 5.0, -14.054], [1.801, 11.046, -14.056], [5.819, 3.505, -14.05], [5.819, 0.499, -14.051], [0.119, 3.498, -14.039], [0.119, 0.504, -14.04], [1.804, 2.002, -14.031], [7.462, 8.023, -12.607], [1.15, 6.508, -12.583], [1.149, 9.539, -12.584], [3.441, 9.537, -12.585], [3.441, 6.51, -12.585], [5.143, 8.025, -12.586], [5.158, 11.023, -12.577], [5.158, 5.025, -12.575], [5.156, 2.002, -12.566], [7.455, 11.038, -12.553], [7.455, 5.007, -12.55], [3.449, 3.498, -12.538], [3.448, 0.506, -12.537], [1.134, 3.473, -12.525], [7.443, 2.001, -12.525], [1.132, 0.531, -12.525], [4.107, 8.023, -11.199], [4.164, 11.052, -11.174], [4.162, 4.995, -11.173], [0.148, 6.568, -11.164], [0.148, 9.48, -11.166], [4.181, 2.003, -11.135], [1.797, 4.959, -11.119], [0.113, 3.513, -11.122], [0.111, 0.492, -11.123], [1.794, 11.086, -11.118], [1.806, 8.024, -11.128], [5.78, 9.477, -11.08], [5.78, 6.571, -11.079], [5.763, 0.487, -11.069], [5.764, 3.52, -11.069], [1.772, 2.002, -10.855], [3.45, 9.644, -9.781], [3.448, 6.406, -9.781], [7.58, 10.875, -9.745], [7.586, 5.175, -9.743], [7.679, 8.026, -9.686], [7.448, 2.003, -9.692], [5.468, 8.031, -8.856], [2.011, 3.897, -8.79], [2.006, 0.128, -8.789], [1.931, 8.023, -8.526], [6.061, 0.24, -8.459], [6.065, 3.762, -8.458], [3.93, 3.969, -7.187], [3.926, 0.037, -7.189], [0.106, 0.036, -7.106], [0.109, 3.98, -7.104], [7.824, 8.027, -7.117], [3.837, 8.025, -6.99], [3.997, 2.003, -5.71], [4.009, 5.96, -5.71], [4.008, 10.09, -5.709], [8.064, 2.007, -5.65], [8.026, 6.02, -5.697], [8.025, 10.037, -5.698], [6.021, 10.034, -4.257], [6.021, 2.007, -4.257], [6.021, 6.021, -4.257], [2.007, 10.034, -4.257], [2.007, 2.007, -4.257], [2.007, 6.021, -4.257], [6.021, 0.0, -2.838], [6.021, 4.014, -2.838], [6.021, 8.028, -2.838], [2.007, 12.041, -2.838], [2.007, 4.014, -2.838], [2.007, 8.028, -2.838], [0.0, 8.028, -1.419], [0.0, 0.0, -1.419], [0.0, 4.014, -1.419], [4.014, 8.028, -1.419], [4.014, 0.0, -1.419], [4.014, 4.014, -1.419], [0.0, 10.034, 0.0], [0.0, 2.007, 0.0], [0.0, 6.021, 0.0], [4.014, 10.034, 0.0], [4.014, 2.007, 0.0], [4.014, 6.021, 0.0], [2.007, 6.021, 1.419], [2.007, 10.034, 1.419], [2.007, 2.007, 1.419], [6.021, 6.021, 1.419], [6.021, 10.034, 1.419], [6.021, 2.007, 1.419], [2.007, 8.028, 2.838], [2.007, 0.0, 2.838], [2.007, 4.014, 2.838], [6.021, 8.028, 2.838], [6.021, 0.0, 2.838], [6.021, 4.014, 2.838], [4.014, 4.014, 4.257], [4.014, 8.028, 4.257], [4.014, 0.0, 4.257], [8.028, 4.014, 4.257], [8.028, 8.028, 4.257], [8.028, 0.0, 4.257], [4.054, 6.033, 5.693], [4.039, 10.025, 5.628], [3.961, 1.994, 5.746], [7.974, 6.034, 5.745], [8.056, 10.042, 5.63], [8.069, 1.993, 5.692], [6.052, 10.172, 7.0], [2.04, 9.902, 7.005], [2.035, 6.028, 7.051], [6.05, 2.002, 7.052], [1.953, 1.935, 7.273], [5.966, 6.096, 7.273], [2.008, 7.982, 8.52], [6.026, 0.047, 8.519], [5.985, 3.923, 8.562], [1.975, 4.108, 8.562], [5.95, 8.352, 8.564], [1.934, 11.723, 8.567], [4.015, 0.249, 9.936], [8.027, 7.776, 9.938], [8.016, 4.754, 9.972], [4.002, 3.268, 9.974], [3.98, 9.22, 9.997], [7.992, 10.842, 10.0], [8.037, 1.795, 10.208], [4.024, 6.232, 10.208], [2.275, 10.834, 11.322], [6.289, 9.235, 11.322], [2.292, 7.77, 11.327], [6.306, 0.257, 11.327], [6.3, 3.284, 11.347], [2.286, 4.742, 11.348], [4.642, 10.76, 11.367], [0.628, 9.308, 11.368], [0.632, 6.262, 11.375], [4.646, 1.764, 11.375], [6.308, 6.264, 11.43], [2.294, 1.764, 11.431], [0.626, 0.257, 11.484], [4.64, 7.771, 11.484], [4.654, 4.738, 11.491], [0.641, 3.289, 11.493], [3.944, 0.245, 12.807], [7.958, 7.783, 12.807], [1.637, 9.294, 12.809], [5.65, 10.778, 12.809], [1.634, 6.272, 12.832], [5.648, 1.757, 12.832], [3.932, 9.281, 12.842], [7.945, 10.789, 12.844], [7.949, 4.776, 12.851], [3.935, 3.251, 12.851], [1.638, 0.26, 12.866], [5.652, 7.769, 12.866], [5.654, 4.767, 12.881], [1.641, 3.261, 12.882], [7.944, 1.764, 12.898], [3.931, 6.263, 12.897], [0.615, 9.284, 14.323], [4.629, 10.788, 14.322], [4.63, 1.75, 14.333], [0.616, 6.278, 14.332], [2.298, 10.787, 14.333], [6.312, 9.287, 14.332], [2.295, 7.782, 14.333], [6.309, 0.249, 14.334], [0.614, 0.248, 14.355], [4.628, 7.782, 14.353], [6.312, 3.257, 14.351], [2.298, 4.772, 14.352], [4.629, 4.76, 14.363], [0.615, 3.268, 14.365], [6.312, 6.274, 14.358], [2.298, 1.756, 14.36], [5.631, 1.753, 15.824], [1.617, 0.25, 15.834], [5.632, 4.764, 15.837], [1.618, 3.264, 15.84], [5.632, 7.783, 15.829], [1.618, 6.276, 15.823], [5.63, 10.79, 15.816], [1.617, 9.286, 15.816], [7.959, 1.757, 15.837], [3.944, 0.251, 15.817], [7.959, 4.771, 15.83], [3.944, 3.257, 15.83], [7.959, 7.782, 15.815], [3.946, 6.273, 15.833], [7.958, 10.788, 15.821], [3.944, 9.288, 15.819], [2.298, 1.757, 17.319], [6.312, 0.253, 17.309], [2.298, 4.767, 17.316], [6.312, 3.26, 17.316], [2.298, 7.782, 17.304], [6.312, 6.274, 17.311], [2.298, 10.792, 17.31], [6.312, 9.289, 17.305], [4.624, 1.754, 17.312], [0.609, 0.253, 17.318], [4.624, 4.764, 17.316], [0.609, 3.262, 17.322], [4.624, 7.782, 17.308], [0.611, 6.274, 17.308], [4.624, 10.792, 17.305], [0.61, 9.287, 17.305], [5.629, 1.757, 18.797], [1.616, 0.259, 18.805], [5.632, 4.766, 18.795], [1.616, 3.257, 18.807], [5.632, 7.782, 18.784], [1.62, 6.271, 18.79], [5.631, 10.793, 18.79], [1.619, 9.29, 18.788], [7.956, 1.758, 18.81], [3.942, 0.256, 18.797], [7.959, 4.765, 18.8], [3.943, 3.26, 18.8], [7.961, 7.781, 18.787], [3.945, 6.273, 18.791], [7.958, 10.794, 18.797], [3.945, 9.289, 18.788]]}, "structure_relaxed_in_r2scan": {"lattice_angstrom": [[8.028, 0.0, 0.0], [0.0, 12.041, 0.0], [0.561, -0.246, 34.302]], "species": ["B", "V", "B", "B", "B", "B", "V", "V", "B", "V", "V", "V", "V", "B", "B", "V", "V", "B", "B", "V", "V", "B", "B", "B", "B", "V", "V", "V", "V", "B", "V", "B", "B", "B", "B", "B", "B", "B", "V", "B", "B", "V", "V", "V", "V", "V", "V", "V", "Al", "Al", "Al", "Al", "V", "Al", "As", "As", "As", "As", "As", "As", "Al", "Al", "Al", "Al", "Al", "Al", "As", "As", "As", "As", "As", "As", "Al", "Al", "Al", "Al", "Al", "Al", "As", "As", "As", "As", "As", "As", "Al", "Al", "Al", "Al", "Al", "Al", "As", "As", "As", "As", "As", "As", "Al", "Al", "Al", "Al", "Al", "Al", "As", "As", "As", "As", "As", "As", "Al", "Al", "Al", "Al", "Al", "Al", "As", "As", "As", "As", "As", "As", "Al", "Al", "Al", "Al", "Al", "Al", "As", "As", "As", "As", "As", "As", "Al", "Al", "Al", "Al", "Al", "Al", "As", "As", "V", "V", "V", "V", "V", "V", "B", "B", "B", "B", "V", "V", "B", "B", "B", "B", "V", "V", "B", "B", "B", "B", "V", "V", "V", "V", "B", "B", "B", "B", "V", "V", "B", "B", "B", "B", "V", "V", "V", "V", "B", "B", "V", "V", "B", "B", "V", "V", "B", "B", "B", "B", "B", "B", "B", "B", "V", "V", "V", "V", "V", "V", "V", "V", "V", "V", "V", "V", "V", "V", "V", "V", "B", "B", "B", "B", "B", "B", "B", "B", "B", "B", "B", "B", "B", "B", "B", "B", "V", "V", "V", "V", "V", "V", "V", "V"], "cartesian_positions_angstrom": [[4.08, 8.025, -14.068], [1.756, 8.025, -14.062], [0.072, 6.513, -14.062], [0.072, 9.537, -14.062], [4.085, 5.004, -14.054], [4.085, 11.043, -14.057], [5.77, 9.526, -14.056], [5.769, 6.523, -14.055], [4.085, 2.002, -14.045], [1.755, 5.001, -14.048], [1.756, 11.048, -14.049], [5.774, 3.504, -14.038], [5.774, 0.501, -14.04], [0.078, 3.499, -14.026], [0.078, 0.507, -14.026], [1.755, 2.003, -14.019], [7.394, 8.025, -12.611], [1.09, 6.51, -12.586], [1.09, 9.54, -12.585], [3.388, 9.544, -12.574], [3.388, 6.505, -12.574], [5.078, 8.025, -12.594], [5.102, 11.025, -12.58], [5.102, 5.023, -12.578], [5.104, 2.003, -12.567], [7.4, 11.045, -12.548], [7.399, 5.003, -12.548], [3.405, 3.495, -12.527], [3.404, 0.511, -12.528], [1.092, 3.482, -12.512], [7.394, 2.003, -12.508], [1.092, 0.525, -12.513], [4.068, 8.024, -11.18], [4.118, 11.056, -11.171], [4.118, 4.992, -11.17], [0.08, 6.575, -11.179], [0.081, 9.474, -11.179], [4.129, 2.003, -11.128], [1.75, 4.986, -11.123], [0.077, 3.52, -11.095], [0.078, 0.486, -11.095], [1.751, 11.064, -11.124], [1.744, 8.024, -11.116], [5.742, 9.477, -11.119], [5.742, 6.572, -11.119], [5.718, 0.484, -11.086], [5.718, 3.522, -11.085], [1.746, 2.004, -10.861], [3.447, 9.677, -9.751], [3.446, 6.372, -9.751], [7.546, 10.851, -9.727], [7.546, 5.197, -9.728], [7.701, 8.024, -9.706], [7.405, 2.004, -9.673], [5.485, 8.025, -8.909], [2.037, 3.88, -8.789], [2.037, 0.13, -8.79], [1.955, 8.025, -8.554], [6.089, 0.23, -8.433], [6.088, 3.779, -8.434], [3.941, 3.986, -7.188], [3.941, 0.026, -7.189], [0.156, 0.051, -7.115], [0.156, 3.961, -7.115], [7.825, 8.027, -7.115], [3.88, 8.026, -7.021], [4.005, 2.006, -5.708], [4.013, 5.978, -5.7], [4.013, 10.076, -5.701], [8.068, 2.006, -5.636], [8.031, 6.009, -5.697], [8.031, 10.045, -5.697], [6.021, 10.034, -4.257], [6.021, 2.007, -4.257], [6.021, 6.021, -4.257], [2.007, 10.034, -4.257], [2.007, 2.007, -4.257], [2.007, 6.021, -4.257], [6.021, 0.0, -2.838], [6.021, 4.014, -2.838], [6.021, 8.028, -2.838], [2.007, 12.041, -2.838], [2.007, 4.014, -2.838], [2.007, 8.028, -2.838], [0.0, 8.028, -1.419], [0.0, 0.0, -1.419], [0.0, 4.014, -1.419], [4.014, 8.028, -1.419], [4.014, 0.0, -1.419], [4.014, 4.014, -1.419], [0.0, 10.034, 0.0], [0.0, 2.007, 0.0], [0.0, 6.021, 0.0], [4.014, 10.034, 0.0], [4.014, 2.007, 0.0], [4.014, 6.021, 0.0], [2.007, 6.021, 1.419], [2.007, 10.034, 1.419], [2.007, 2.007, 1.419], [6.021, 6.021, 1.419], [6.021, 10.034, 1.419], [6.021, 2.007, 1.419], [2.007, 8.028, 2.838], [2.007, 0.0, 2.838], [2.007, 4.014, 2.838], [6.021, 8.028, 2.838], [6.021, 0.0, 2.838], [6.021, 4.014, 2.838], [4.014, 4.014, 4.257], [4.014, 8.028, 4.257], [4.014, 0.0, 4.257], [8.028, 4.014, 4.257], [8.028, 8.028, 4.257], [8.028, 0.0, 4.257], [4.042, 6.034, 5.691], [4.011, 10.026, 5.621], [3.932, 1.992, 5.746], [7.948, 6.036, 5.747], [8.025, 10.042, 5.621], [8.056, 1.994, 5.691], [6.016, 10.178, 7.004], [2.002, 9.892, 7.004], [2.015, 6.023, 7.059], [6.028, 2.006, 7.057], [1.911, 1.924, 7.305], [5.926, 6.104, 7.306], [1.966, 7.984, 8.525], [5.978, 0.046, 8.524], [5.961, 3.921, 8.566], [1.946, 4.106, 8.567], [5.92, 8.368, 8.563], [1.905, 11.702, 8.563], [3.988, 0.27, 9.932], [8.003, 7.759, 9.934], [7.993, 4.788, 9.948], [3.98, 3.24, 9.946], [3.978, 9.242, 9.954], [7.992, 10.828, 9.955], [8.074, 1.798, 10.192], [4.06, 6.23, 10.193], [2.304, 10.827, 11.348], [6.319, 9.244, 11.346], [2.318, 7.758, 11.338], [6.331, 0.271, 11.334], [6.325, 3.273, 11.357], [2.312, 4.754, 11.36], [4.684, 10.761, 11.347], [0.67, 9.311, 11.348], [0.67, 6.261, 11.369], [4.684, 1.768, 11.367], [6.334, 6.256, 11.473], [2.32, 1.772, 11.473], [0.654, 0.264, 11.456], [4.668, 7.765, 11.454], [4.69, 4.741, 11.465], [0.675, 3.287, 11.466], [3.962, 0.246, 12.783], [7.976, 7.785, 12.785], [1.651, 9.293, 12.805], [5.665, 10.778, 12.803], [1.656, 6.271, 12.83], [5.67, 1.757, 12.829], [3.94, 9.28, 12.818], [7.954, 10.792, 12.821], [7.966, 4.777, 12.835], [3.952, 3.252, 12.832], [1.65, 0.259, 12.868], [5.665, 7.771, 12.866], [5.668, 4.763, 12.885], [1.654, 3.264, 12.886], [7.954, 1.766, 12.887], [3.941, 6.262, 12.884], [0.633, 9.286, 14.31], [4.647, 10.787, 14.309], [4.652, 1.749, 14.32], [0.638, 6.279, 14.32], [2.318, 10.785, 14.313], [6.332, 9.288, 14.31], [2.319, 7.783, 14.318], [6.333, 0.247, 14.316], [0.635, 0.249, 14.343], [4.648, 7.782, 14.339], [6.335, 3.254, 14.333], [2.321, 4.772, 14.334], [4.648, 4.76, 14.353], [0.635, 3.267, 14.355], [6.335, 6.272, 14.348], [2.321, 1.756, 14.35], [5.647, 1.751, 15.81], [1.634, 0.249, 15.82], [5.648, 4.765, 15.825], [1.635, 3.26, 15.829], [5.648, 7.783, 15.813], [1.633, 6.276, 15.808], [5.644, 10.786, 15.801], [1.63, 9.288, 15.801], [7.973, 1.756, 15.821], [3.96, 0.249, 15.796], [7.975, 4.77, 15.81], [3.96, 3.255, 15.809], [7.976, 7.783, 15.794], [3.957, 6.272, 15.814], [7.971, 10.789, 15.802], [3.955, 9.286, 15.797], [2.324, 1.755, 17.299], [6.336, 0.251, 17.288], [2.322, 4.768, 17.294], [6.337, 3.256, 17.295], [2.319, 7.78, 17.286], [6.336, 6.272, 17.292], [2.322, 10.79, 17.288], [6.337, 9.287, 17.285], [4.645, 1.752, 17.291], [0.632, 0.252, 17.3], [4.643, 4.764, 17.296], [0.631, 3.259, 17.304], [4.642, 7.781, 17.287], [0.63, 6.273, 17.288], [4.643, 10.789, 17.284], [0.629, 9.288, 17.284], [5.647, 1.754, 18.773], [1.634, 0.259, 18.785], [5.648, 4.764, 18.771], [1.634, 3.253, 18.787], [5.645, 7.78, 18.76], [1.632, 6.268, 18.765], [5.646, 10.79, 18.765], [1.632, 9.29, 18.763], [7.973, 1.756, 18.792], [3.962, 0.253, 18.778], [7.975, 4.759, 18.778], [3.962, 3.258, 18.78], [7.974, 7.78, 18.76], [3.957, 6.27, 18.772], [7.974, 10.797, 18.776], [3.957, 9.286, 18.768]]}}], "notes_on_the_results": {"notes": ["in cell 1 the two interfaces together are rich in the semiconductor's anions, as the search could choose among a face's endings and add atoms; a real contact with fewer to draw on could have another barrier", "the search could add or remove atoms at the chemical potentials given, as if from a reservoir, and the interface energy includes what that gained; had the two crystals been their only source, with pure elements left over, the same cells would give 2.98 J/m², or less if those elements reacted in turn"]}, "run_times": ["structure search with the learned potential PET-MAD, 8 runs (119 to 236 atoms): 469 to 1,020 s each on 16 vCPUs (AMD EPYC, Intel Xeon).", "r²SCAN relaxation in our DFT code, 2 runs (230 to 236 atoms): 232 to 414 s each on 16 vCPUs (AMD EPYC).", "r²SCAN single point in our DFT code (230 atoms): 657 s on 60 vCPUs (AMD EPYC).", "r²SCAN single point in our DFT code (236 atoms): 234 s on 16 vCPUs (AMD EPYC)."]}